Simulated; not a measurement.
{"formula": "Mg2In2Se5", "space_group": "P-3m1", "property": "phonon spectrum", "method": {"name": "harmonic phonons by finite displacements in r²SCAN+rVV10", "program": "The DFT code for the forces and phonopy 4.13 for the interpolation, with our own scripts for the force constants and sums", "known_error": "In our tests of r²SCAN on insulators without moments, the highest optical frequency at Γ, without any longitudinal shift, was typically 1.3% from the measured one (91 crystals) and the entropy at 298 K 1.2% (62), with nine in ten within about 6 and 4%, but one soft polar mode was 30% too low."}, "notes": ["The force constants are from frozen waves at 4 distinct wavevectors, on a superlattice that is at least 8 Å across.", "The LO–TO splitting is from Born charges and ε∞ found by perturbation theory with r²SCAN.", "The sums over the modes are given whether or not the crystal survives to each temperature, and leave out anharmonicity and thermal expansion.", "An instability between the calculated wavevectors could be missed, as could a weak one to a uniform strain.", "The Debye temperature is that of a Debye spectrum with the same mean frequency, and can lie far from the usual one, which rests on the sound waves.", "The dispersion's lines are in the reciprocal axes of the conventional cell, and run from Γ up to the wave that doubles the primitive cell. A point with * is interpolated, which is least sure for the lowest branches, and can make a real mode imaginary. At ζ = 0 the longitudinal modes have their shift for that direction. On a superlattice under 10 Å across, a low mode with * can be off by half or more, as one was in our test of HfVGe."], "caution": "Some of these results are doubtful; see the notes after them.", "structure": {"cell": {"a": 4.021, "c": 16.431}, "sites": [["Mg", "2d", "1/3", "2/3", 0.0957], ["In", "2d", "1/3", "2/3", 0.6714], ["Se", "1a", 0, 0, 0], ["Se", "2d", "1/3", "2/3", 0.404], ["Se", "2d", "1/3", "2/3", 0.8233]], "relaxed_in": "r²SCAN+rVV10", "starting_structure": "a calculated one, made by putting other elements into a structure from the Materials Project or the Crystallography Open Database and relaxing it with the learned potential PET-OMat"}, "values": {"has_imaginary_modes": false, "highest_frequency_cm-1": 303, "optical_frequencies_at_gamma_cm-1": [25, 25, 29, 29, 56, 56, 60, 82, 82, 121, 175, 175, 176, 176, 176, 177, 212, 212, 220, 220, 256, 262, 262, 303], "frequencies_at_zone_boundary_cm-1": {"A": [13, 13, 18, 18, 25, 31, 31, 52, 56, 56, 82, 82, 123, 174, 175, 175, 176, 176, 183, 212, 212, 220, 220, 262, 263, 292, 303], "M": [53, 54, 55, 64, 68, 71, 85, 87, 97, 111, 115, 129, 147, 179, 180, 182, 187, 193, 194, 195, 197, 217, 220, 234, 249, 251, 292], "L": [53, 56, 56, 64, 65, 71, 82, 90, 97, 110, 116, 129, 147, 179, 182, 182, 186, 191, 195, 195, 197, 217, 220, 234, 249, 251, 291]}, "dispersion_cm-1": {"(ζ, 0, 0)": {"ζ = 0": [0, 0, 0, 25, 25, 29, 30, 56, 56, 60, 82, 87, 121, 175, 176, 176, 176, 177, 184, 212, 220, 220, 256, 262, 262, 271, 303], "ζ = 1/4*": [36, 39, 42, 48, 55, 60, 69, 78, 90, 92, 106, 118, 133, 171, 172, 177, 178, 193, 205, 208, 213, 221, 237, 244, 254, 255, 290], "ζ = 1/2": [53, 54, 55, 64, 68, 71, 85, 87, 97, 111, 115, 129, 147, 179, 180, 182, 187, 193, 194, 195, 197, 217, 220, 234, 249, 251, 292]}, "(ζ, ζ, 0)": {"ζ = 0": [0, 0, 0, 25, 25, 29, 30, 56, 56, 60, 82, 87, 121, 175, 176, 176, 176, 177, 184, 212, 220, 220, 256, 262, 262, 271, 303], "ζ = 1/3*": [49, 49, 65, 65, 92, 97, 97, 99, 102, 111, 127, 132, 132, 177, 177, 185, 185, 187, 187, 193, 195, 227, 235, 235, 249, 249, 260], "ζ = 1/2": [53, 54, 55, 64, 68, 71, 85, 87, 97, 111, 115, 129, 147, 179, 180, 182, 187, 193, 194, 195, 197, 217, 220, 234, 249, 251, 292]}, "(0, 0, ζ)": {"ζ = 0": [0, 0, 0, 25, 25, 29, 29, 56, 56, 60, 82, 82, 121, 175, 175, 176, 176, 176, 182, 212, 212, 220, 220, 262, 262, 292, 303], "ζ = 1/4*": [8, 8, 16, 22, 22, 30, 30, 56, 56, 56, 82, 82, 122, 175, 175, 175, 176, 176, 183, 212, 212, 220, 220, 262, 263, 292, 303], "ζ = 1/2": [13, 13, 18, 18, 25, 31, 31, 52, 56, 56, 82, 82, 123, 174, 175, 175, 176, 176, 183, 212, 212, 220, 220, 262, 263, 292, 303]}}, "density_of_states": {"bin_width_cm-1": 20, "percent_of_modes": [0, 3, 11, 10, 11, 6, 6, 1, 10, 15, 7, 7, 9, 2, 3, 0]}, "mean_frequency_cm-1": 150, "mean_frequency_by_element_cm-1": {"Mg": 206, "In": 127, "Se": 137}, "debye_temperature_of_the_mean_frequency_K": 288, "widest_gap_cm-1": 22, "branch_groups": [{"branches": 13, "range_cm-1": [0, 147], "kinetic_energy_percent": {"Se": 66, "In": 26}}, {"branches": 14, "range_cm-1": [169, 303], "kinetic_energy_percent": {"Se": 46, "Mg": 36, "In": 19}}], "zero_point_energy_meV_per_atom": 27.9, "vibrational_free_energy_meV_per_atom": {"50 K": 27, "100 K": 22, "200 K": -1, "298 K": -35, "600 K": -182, "1000 K": -436}, "vibrational_entropy_J_per_K_mol_atoms": {"50 K": 5.6, "100 K": 14.6, "200 K": 28.4, "298 K": 37.6, "600 K": 54.5, "1000 K": 67.2}, "isochoric_heat_capacity_J_per_K_mol_atoms": {"50 K": 9.0, "100 K": 16.9, "200 K": 22.3, "298 K": 23.7, "600 K": 24.6, "1000 K": 24.8}, "isochoric_specific_heat_at_298_K_J_per_g_K": 0.316, "mean_on_site_force_constant_N_per_m": {"Mg": 66, "In": 149, "Se": 106}, "rms_displacement_along_one_axis_at_298_K_Å": {"Mg": 0.132, "In": 0.123, "Se": 0.118}, "rms_displacement_along_one_axis_at_0_K_Å": {"Mg": 0.064, "In": 0.043, "Se": 0.046}, "rms_displacement_by_axis_at_298_K_Å": {"Mg": {"c": 0.132, "perpendicular to c": 0.132}, "In": {"c": 0.13, "perpendicular to c": 0.119}, "Se": {"c": 0.12, "perpendicular to c": 0.118}}}, "ground_state": {"method": "r²SCAN+rVV10", "program": "dft", "energy_above_hull_meV_per_atom": 11, "magnetic_order": "none"}, "notes_on_the_results": {"notes": ["The optical frequencies at Γ are without the shift of the longitudinal modes, which takes none above the highest.", "The zone's boundary is listed only where a wave doubles the cell. The softest mode there has 66% of its kinetic energy on Se, 23% on In and 11% on Mg, and moves the atoms mostly perpendicular to c.", "The displacements are rough, since they rest on long waves that slide layers, chains or molecules past one another.", "The remaining notes are on the crystal's structure and ground state.", "At its size, the gap in r²SCAN+rVV10 is typically 20 to 40% too narrow, by our tests, and can be under half the real one."]}, "run_times": {"this_property": ["r²SCAN+rVV10 single point (9 atoms, 128 k-points): 16 s on 4 vCPUs (AMD EPYC).", "r²SCAN+rVV10 single point, 36 runs: from 10 s (9 atoms, 128 k-points) to 39 s (18 atoms, 64 k-points) on 16 vCPUs, summing to 12 min.", "r²SCAN DFPT permittivity and Born charges with their ground state (9 atoms, 144 k-points, 288-point k-mesh for the density and further k-points of its own for the field's response): 2.7 min on 4 vCPUs (AMD EPYC 9R45).", "phonopy, phonon spectrum and thermal properties from given force constants (9 atoms): 2 s on 4 vCPUs (AMD EPYC).", "phonopy, phonon density of states from given force constants (9 atoms): 1 s on 4 vCPUs (AMD EPYC).", "phonopy, phonon dispersion from given force constants (9 atoms): 2 s on 4 vCPUs (AMD EPYC).", "Together these used 3.3 vCPU-hours."]}}